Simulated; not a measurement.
{"formula": "Ta5Ge3", "space_group": "I4/mcm", "property": "an error bar on a formation energy", "method": {"name": "BEEF-vdW's ensemble, starting from the crystal as relaxed in r²SCAN", "program": "VASP 6.6.1", "settings": {"compare": "elements"}, "run_in": "BEEF-vdW", "as_run": ["Energies in BEEF-vdW, by VASP. Each spread is one standard deviation over its ensemble of functionals, with the structures and densities held.", "The crystal was relaxed again in BEEF-vdW, without spin, as its ground state had no moments, and its volume grew by 2.0%."], "by_quantity": ["formation energy: BEEF-vdW, with its ensemble's spread"], "in_general": "The crystal, its elements and competing phases are relaxed in BEEF-vdW, which has an ensemble of variants (Wellendorff et al., 2012). All variants are GGAs with the same dispersion, so their spread misses shared errors. Of our 124 nonmagnetic compounds, 65% had a measured enthalpy within one spread. BEEF-vdW's formation enthalpies averaged 0.18 eV per atom too shallow for insulators, 0.12 for carbides, nitrides and borides, and about right for intermetallics. VASP gives the energies, their parts, forces and stresses, and ASE makes the ensemble's members from the parts. Our own scripts step the structures to their minima, take differences between phases, and work out the members' spread and shares."}, "notes": ["Energies in BEEF-vdW, by VASP. Each spread is one standard deviation over its ensemble of functionals, with the structures and densities held.", "It wasn't set against any competing phase."], "structure": {"cell": {"a": 6.627, "c": 12.023}, "sites": [["Ta", "4c", 0, 0, 0], ["Ta", "16l", 0.1608, 0.6608, 0.1539], ["Ge", "4a", 0, 0, 0.25], ["Ge", "8h", 0.364, 0.864, 0]], "relaxed_in": "r²SCAN", "starting_structure": "a calculated one from the Materials Project"}, "values": {"formation_energy_in_BEEF-vdW_in_eV_per_atom": -0.328, "spread_of_the_formation_energy_over_BEEF-vdW's_ensemble_in_eV_per_atom": 0.142}, "notes_on_the_results": {"notes": ["The crystal was relaxed again in BEEF-vdW, without spin, as its ground state had no moments, and its volume grew by 2.0%.", "Formation energy: −0.328 eV per atom, with a spread of 0.142, from bcc Ta (space group Im-3m) and Ge (space group Fd-3m)."], "on_the_method": {"uncertainty_of_the_calculation": {"formation energy": "0.14 eV per atom"}}}, "run_times": {"this_calculation": ["VASP, BEEF-vdW single point, 2 runs (16 atoms): 28 s (16 k-points, light settings) and 2.2 min (200 k-points) on 32 vCPUs.", "The learned potential PET-OMat, finite-difference Hessian to precondition DFT's relaxation, 2 runs (16 atoms): 8 to 10 s each on 4 vCPUs.", "VASP, BEEF-vdW relaxation, 2 runs (16 atoms, 3 steps): 2.3 min (75 k-points) and 11 min (200 k-points) on 32 vCPUs.", "VASP, BEEF-vdW single point with its error ensemble (16 atoms, 200 k-points): 2.5 min on 32 vCPUs (AMD EPYC).", "VASP, BEEF-vdW single point with its error ensemble, 2 runs: 20 s (2 atoms, 13×13×13 k-mesh) and 25 s (1 atom, 19×19×19 k-mesh) on 16 vCPUs (AMD EPYC).", "Together these used 10 vCPU-hours."]}}